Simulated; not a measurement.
{"step": "cyclo[CCHCHCHCH]* → cyclo[CCCHCHCH]* + H*", "face": "RuAl(100)", "about": "Part of a network of reactions for the thermal atomic layer deposition of RuAl on itself. The slab was cut from the crystal at rev-vdW-DF2's lattice (a = 2.993 Å), and is 8.8 Å thick, with its lowest 57% of atoms held and Al outermost. In rev-vdW-DF2 it had the lowest surface energy of 8 endings of 5 low-index faces that aren't polar, each in its smallest cell, at chemical potentials midway between those of the film's equilibria with its two neighbouring solids. In rev-vdW-DF2's tests of this slab with Cl, CO and an adatom, a finer k-mesh than the energies' moved an energy of adsorption by up to 0.02 eV (0.9%), a wider cell (where the site was the same) by 0.02 eV (0.9%), and more held layers by 0.02 eV (1.2%), where the percentages are of those energies' mean size.", "method": "Plane-wave PAW DFT in our DFT code. rev-vdW-DF2 made the structures and vibrations, from starts that learned potentials proposed, and r²SCAN+rVV10, optB88-vdW and RPBE are single points on those structures. optB88-vdW is close kin to rev-vdW-DF2, so their agreement shows little, and RPBE has no dispersion, so it binds large fragments too weakly. A star marks what is adsorbed. Each fragment is alone in its cell on a clean face, where a film that grows is crowded and rough. Energies are electronic, with no zero-point energy unless they say so. The slab is Al48Ru36, with its lowest 48 atoms held, in a cell of 1.07 nm² by 25 Å, with a dipole correction. Its k-mesh is 2×2 shifted for structures and 3×3 for energies, which are extrapolated from a Gaussian smearing of 0.2 eV. Each energy had a search for lower electronic states. rev-vdW-DF2's also tested for a magnet, and the other methods have spin only where it found one. Wavenumbers are with the slab held still, so by the reduced mass the stretch of a bond to one of its atoms is too low, by up to about half where that atom is much the lighter. Reactants and products are each at their lowest found, and apart, from runs that aren't among those timed here. Atoms count as bonded within 1.22 times the sum of their covalent radii plus 0.1 Å, and hollows of different stacking aren't told apart.", "search": "The learned potential PET-MAD began 18 scans and 40 guesses with the bonds half made, and refined the lowest, which it also tried at 24 other places. Another learned potential climbed from 32 copies of the lowest tops. DFT tried 4 of the lowest paths, and a lower one may exist. Moves between sites and conformers are taken to be faster than the step. One calculator jumped between all these structures, which is the likely cause of any warning on its trajectory's energy.", "known_errors": ["Against 15 barriers of small molecules on Ru, Rh, Ir and NiAl, derived from measurements (three are those of functionals that match molecular beams, one of them RPBE), the mean absolute error was 0.41 eV (46% of the mean size) in rev-vdW-DF2, 0.50 (55%) in r²SCAN+rVV10, 0.35 (39%) in optB88-vdW and 0.16 (18%) in RPBE. On average rev-vdW-DF2 put the 7 from the gas 0.56 eV (77%) too low, the 5 splittings on the surface 0.29 eV (31%) too low and the 3 recombinations 0.28 eV (22%) too high. In rev-vdW-DF2, 29 differences between them of over 0.2 eV (0.87 on average) were 58% off, and 86% had the right sign. So rev-vdW-DF2 missed our pass mark (0.2 eV and 25%, with differences under 50% off and 85% right in sign). RPBE met it. Trends between faces are barely tested. No measured case had a halogen, a precursor or a large ligand, or was on Mo or a silicide.", "A random 162 steps were searched again on PET-MAD alone, about three times as hard and from another seed. In rev-vdW-DF2 its top was over 0.1 eV lower (about 14% of a typical barrier) in 24, and that much higher in 11. Only 10 of the lower ones were converged saddles that lead to the products, and those were at most 0.5 eV lower.", "As a test of the program alone, VASP made r²SCAN+rVV10 single points on the same structures for 1099 steps of smaller fragments without spin. Its barriers differed from our DFT code's by a mean 0.004 eV (0.6% of their mean size), and by at most 0.03."], "outcome": "The top is a saddle that was converged on DFT's forces, with a negative curvature along its mode. DFT relaxations from its two sides gave the structures before and after it. Those could stop at 0.05 eV/Å, so either may be a shelf and no true minimum.", "top_above_the_reactants_eV": {"rev-vdW-DF2": 1.63, "r²SCAN+rVV10": 1.61, "optB88-vdW": 1.69, "RPBE": 1.88, "range": "0.27 eV, 16% of their mean size (0.08 eV without RPBE)"}, "reaction_energy_eV": {"rev-vdW-DF2": -0.01, "r²SCAN+rVV10": 0.02, "optB88-vdW": -0.06, "RPBE": 0.09, "range": "0.15 eV, of values near zero (0.08 eV without RPBE)", "signs": "differ, but only by RPBE's"}, "rates": {"about": "By transition-state theory, at kT/h over the highest in free energy of the top and the two sides, with no tunnelling, diffusion or count of equivalent paths. Where two fragments meet, a constant is per site, and is to be multiplied by both coverages. The adsorbate's atoms vibrate harmonically on a rigid slab, with imaginary modes and those under 50 cm⁻¹ raised to that, which understates the entropy of what is loosely bound.", "°C": [200, 300, 400], "forward": {"rev-vdW-DF2_zero_point_change_to_the_top_eV": -0.17, "rev-vdW-DF2_prefactor_over_the_top_at_300_°C_per_s": "2.6e+12", "log10_rate_constant_per_s": {"rev-vdW-DF2": [-3.2, -0.4, 1.6], "r²SCAN+rVV10": [-2.9, -0.2, 1.7], "optB88-vdW": [-3.8, -0.9, 1.1], "RPBE": [-5.8, -2.6, -0.3], "range": [2.9, 2.4, 2.0], "range_without_RPBE": [0.9, 0.7, 0.6]}}, "backward": {"rev-vdW-DF2_zero_point_change_to_the_top_eV": -0.06, "rev-vdW-DF2_prefactor_over_the_top_at_300_°C_per_s": "8.9e+12", "log10_rate_constant_per_s": {"rev-vdW-DF2": [-3.9, -0.9, 1.2], "r²SCAN+rVV10": [-3.4, -0.5, 1.6], "optB88-vdW": [-5.1, -1.9, 0.4], "RPBE": [-5.5, -2.2, 0.1], "range": [2.1, 1.7, 1.5], "range_without_RPBE": [1.7, 1.4, 1.2]}}}, "in_rev-vdW-DF2": {"apart": {"cyclo[CCHCHCHCH]*": "C to 1 Al (×3)", "cyclo[CCCHCHCH]*": "C to 2 Al (×2); C to 1 Al (×2)", "H*": "H to 1 Al"}, "along_the_path": {"before": {"eV_against_the_top_on_the_structures_mesh": -1.58, "parting_C8–H9_Å": 1.1, "bonded": "C to 1 Al (×3)"}, "top": {"eV_against_the_top_on_the_structures_mesh": 0.0, "parting_C8–H9_Å": 1.83, "bonded": "C to 2 Al and 1 Ru (×2); C to 1 Al (×2); H to 1 Al"}, "after": {"eV_against_the_top_on_the_structures_mesh": -1.54, "parting_C8–H9_Å": 4.32, "bonded": "C to 2 Al (×2); C to 1 Al (×2); H to 1 Al"}}, "at_the_top": {"bonds_to_the_slab_Å": {"C1–Al(s)": [1.97, 2.36], "C1–Ru(s)": [2.49], "C2–Al(s)": [2.22], "C6–Al(s)": [2.18], "C8–Al(s)": [2.09, 2.34], "C8–Ru(s)": [2.34], "H9–Al(s)": [1.68]}, "own_bonds_Å": {"C1–C2": 1.48, "C2–H3": 1.09, "C2–C4": 1.41, "C4–H5": 1.09, "C4–C6": 1.42, "C6–H7": 1.09, "C1–C8": 1.44, "C6–C8": 1.47}, "bader_charge_e": -2.49, "bader_charges_e": {"C1": -0.77, "C2": -0.36, "H3": 0.03, "C4": -0.04, "H5": 0.04, "C6": -0.39, "H7": 0.04, "C8": -0.58, "H9": -0.46}, "work_function_eV": {"clean": 3.36, "with_it": 3.58}, "d_band_centre_of_the_bonded_atoms_when_clean_eV": -1.24, "largest_move_of_a_slab_atom_Å": 0.29, "wavenumbers_cm-1": "793i 159 192 231 261 271 288 429 570 587 660 730 817 834 864 979 1024 1035 1070 1174 1248 1343 1382 1504 3063 3074 3097", "structure_Å": "C1 0.00 0.00 1.36; C2 1.19 -0.29 2.19; H3 1.84 0.47 2.61; C4 1.06 -1.60 2.70; H5 1.75 -2.06 3.40; C6 -0.07 -2.23 2.13; H7 -0.54 -3.13 2.54; C8 -0.74 -1.23 1.28; H9 -2.46 -0.93 1.83; Ru(s) -0.27 -0.83 -0.98; Al(s) -0.66 1.42 0.16; Al(s) 1.96 -0.39 0.12; Al(s) 0.24 -3.01 0.12; Al(s) -2.51 -1.27 0.18"}}, "run_times": ["a search for a fragment's poses with the learned potential PET-MAD (93 atoms): 578 s on 16 vCPUs (AMD EPYC).", "a search for a step's saddles with the learned potential PET-MAD (93 atoms): 924 s on 16 vCPUs (AMD EPYC).", "rev-vdW-DF2 search for a saddle and its ends in our DFT code, with the learned potential PET-MAD choosing the steps, 2 runs (93 atoms): 503 to 1,060 s each on 16 vCPUs (AMD EPYC).", "rev-vdW-DF2 relaxation of a slab in our DFT code (84 atoms): 28 s on 16 vCPUs (AMD EPYC).", "rev-vdW-DF2 single point on a slab in our DFT code, with a search for lower electronic states, 3 runs (84 to 93 atoms): 19 to 342 s each on 16 vCPUs (AMD EPYC).", "r²SCAN+rVV10 single point on a slab in our DFT code, with a search for lower electronic states, 2 runs (84 to 93 atoms): 89 to 146 s each on 16 vCPUs (AMD EPYC).", "optB88-vdW single point on a slab in our DFT code, with a search for lower electronic states, 2 runs (84 to 93 atoms): 42 to 57 s each on 16 vCPUs (AMD EPYC).", "RPBE single point on a slab in our DFT code, with a search for lower electronic states, 2 runs (84 to 93 atoms): 21 to 64 s each on 16 vCPUs (AMD EPYC).", "searches for saddles and their ends with a learned potential, and not DFT (93 atoms): 17 s on one shared H100.", "rev-vdW-DF2 force constants of an adsorbate by finite differences in our DFT code, 2 runs (93 atoms): 400 to 489 s each on 16 vCPUs (AMD EPYC)."]}